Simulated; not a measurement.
{"formula": "RbYI4", "space_group": "C2/c", "property": "orbital make-up of the electronic states", "method": {"name": "r²SCAN+rVV10, with Löwdin's projections of the states", "program": "our DFT code", "known_error": "In our tests on 61 crystals, our DFT code and VASP agreed within 0.05 eV on a centre and 1 point on a share nine times in ten, but another choice of orbitals often changes a share by 10 to 60% of itself, and typically moves a centre by 0.1 eV, or by 0.3 for an early metal's d and 0.7 for a metal's p."}, "notes": ["Our DFT code projects the states on free atoms' orbitals, made orthogonal by Löwdin's method, and our own script averages over energy, so counts and shares are approximate.", "A shell's centre is the mean energy of the middle 80% of its filled states, over all its element's atoms, and its marks are the means around their 10% and 90% points. Its count includes its share of the bonds, so a formally empty shell has one too.", "Energies are from the valence-band top, and states are counted down to −17 eV. A shell may have gaps between its marks, so its centre is a mean and needn't be a level. Weight in a distant band can pull a mark far out, and the centre too.", "The shares of the highest filled and the lowest empty state are means over any states that are degenerate with them. Those within 0.3 eV can differ, since a flatter band nearby can outweigh that state.", "The rest of the states lies in shells that aren't named, such as most elements' outer s, or in no orbital, as between the atoms. Most metals' empty p shells aren't projected on, so their neighbours' counts and shares take in part of that weight.", "The d shell of Y is wide enough to take in part of the neighbours' states, so its weight in the filled states can be too high.", "These states are calculated without spin–orbit coupling, which would split I 5p and Rb 4p.", "The remaining notes are on the crystal's structure and ground state.", "The gap of a halide in r²SCAN+rVV10 is typically 25 to 35% too narrow, by our tests.", "With spin–orbit coupling a gap in r²SCAN+rVV10 is usually too narrow, so it needn't be nearer the real one than the gap without."], "structure": {"cell": {"a": 11.328, "b": 16.522, "c": 7.68, "beta": 112.72}, "sites": [["Rb", "4e", 0, 0.2605, 0.25], ["Y", "4e", 0, 0.9288, 0.25], ["I", "8f", 0.1612, 0.0644, 0.1744], ["I", "8f", 0.181, 0.1937, 0.7207]], "relaxed_in": "r²SCAN+rVV10", "starting_structure": "a calculated one from the Alexandria database"}, "values": {"filled_shells": {"Rb 4p": {"electrons_per_atom": 6.0, "centre_eV": -9.92, "lower_mark_eV": -10.1, "upper_mark_eV": -9.8}, "Y 4d": {"electrons_per_atom": 1.8, "centre_eV": null, "lower_mark_eV": null, "upper_mark_eV": -0.8}, "I 5p": {"electrons_per_atom": 5.4, "centre_eV": -1.19, "lower_mark_eV": -2.3, "upper_mark_eV": -0.3}}, "shares_within_0.3_eV_of_the_valence_band_top_percent": {"I 5p": 98, "Y 4d": 1, "the rest": 1}, "shares_within_0.3_eV_of_the_conduction_band_bottom_percent": {"Y 4d": 81, "I 5p": 12, "the rest": 7}, "shares_of_the_highest_filled_state_percent": {"I 5p": 99, "Y 4d": 1, "the rest": 1}, "shares_of_the_lowest_empty_state_percent": {"Y 4d": 80, "I 5p": 10, "the rest": 10}}, "ground_state": {"method": "r²SCAN+rVV10", "program": "our DFT code", "energy_above_hull_meV_per_atom": 61, "magnetic_order": "none"}, "notes_on_the_results": {"notes": ["Part of Y 4d lies far down, among the s bands, which pull its lower mark down to −9.6 eV, and can pull its centre too, which comes out at −2.27 eV, so neither is given as a value.", "The highest energy at which Rb 4p holds most of the states is −9.79 eV, and the next band begins 7.00 eV above that."]}, "run_times": {"this_property": ["Our DFT code, r²SCAN+rVV10 single point with density of states (12 atoms, 36 k-points, 392-point k-mesh for the density of states): 32 s on 16 vCPUs (AMD EPYC)."]}}